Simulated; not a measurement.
{"film": "amorphous In–W–Zn oxide (In:W:Zn = 3:1:2)", "defect": "an oxygen vacancy", "series": "Oxygen vacancies in amorphous In–W–Zn oxide (In:W:Zn = 3:1:2), from site to site", "method": "Plane-wave PAW DFT in our DFT code, at the one k-point (¼, ¼, ¼) and at the film's own fixed lattice. r²SCAN found the structures, with the middle of a smooth cutoff at 330 eV in the searches and then at 540 eV. HSE06, DD-PBE0 and HISS are single points at those structures, at 510 eV. DD-PBE0 has 1/ε∞ = 0.254 of exact exchange, by the film's calculated ε∞, and HISS is a double range-separated hybrid. An even number of electrons was relaxed without spin, and then tested for a lower magnetic state in r²SCAN, but in the hybrids' single points only at saddles with a narrow gap, and where W has about a fifth or more of r²SCAN's highest filled level. \"HSE06, relaxed\" is no single point, but has each structure converged again in HSE06. At each charge DFT relaxed starting structures about the site, and for a full shell that stayed there a learned potential proposed more. The lowest form at the site was taken, which needn't be the lowest in the cell. Where hops were searched, it then settled, step by step, into any lower minimum that it reaches with its electrons kept, either over less than 0.2 eV or, if that minimum is no hop away, by a way no higher than its lowest hop. Values are for the settled form unless they say otherwise. No search was made for single electrons on one or two W ions, which r²SCAN may not hold. A vacancy lies at that O site of the perfect film which is left over when all O are matched to those by the least movement, so it can move while trapped electrons stay on some of the same metals. An ionised one often settles at another site, and its main level then includes that move. Annealing, which wasn't done, would let an ionised one find lower sites and the glass close up further about it, and so raise its levels. Where no other start held two electrons, some moved metals or an O by 1 to 3 Å to make room for them, and how fast such a form arises is unknown. A formation energy has the Fermi level at the conduction edge, counts O from ½O₂ and H from ½H₂ at rest, and has Kumagai and Oba's correction for a charge's images. A level (q/q′) is the Fermi level at which those charges tie. Levels are counted from the same method's conduction edge in the perfect cell, with its atoms at rest, so a negative one is in the gap and a positive one in the band. That edge is at Γ, from a 2×2×2 mesh. Electrons that spread over more than a quarter of the atoms are the band's, and give no value. Atoms' shares and charges, lengths and harmonic wavenumbers are r²SCAN's. A free energy adds the ideal gas and three modes for each atom that comes or goes, and no other change in the film's vibrations or edges. To see whether the glass itself had relaxed, each full shell's form was undone, with any missing O put back in the best of up to 25 holes. A form one hop away wasn't, and may include such a gain. It's the end of one of the lowest few hops, and others may end lower. A metal counts as bonded to O and to H within 2.65 and 2.45 Å for In, 2.55 and 2.25 Å for W and 2.5 and 2.25 Å for Zn. A bond to O is broken or made if it passes that by 0.15 Å on both sides. Coordinates are in Å from the O, the vacant site, the H or the middle of two H.", "film's_making": "The film is modelled by 6 cubic and periodic cells of 155 atoms, with no surface and no hydrogen of their own. They're fully oxidised (In at +3, W at +6, Zn at +2), so no cation dopes them, and they have no carriers. A learned potential cooled each from a melt, at 30 K/ps from 1,900 to 700 K, at no pressure. Its cations began mixed at random, and cells so small can't show whether they would separate. r²SCAN relaxed the cells to zero pressure, though a cube keeps a shear stress, mostly of 1 to 2 GPa, and aged them: it put a vacancy (neutral, and +2) or a proton at each O, or a hydride beside each metal atom, relaxed, undid that and relaxed again, and kept forms that were over 0.04 eV lower with no O–O or metal–metal bond. A wider search can still find lower ones. A sputtered or ALD film isn't made so, and its structure may differ.", "known_errors": "A random sample of defects was repeated, across some tens of amorphous oxides of In or Sn with various other cations. At the same structures, 34 r²SCAN levels differed in VASP by 0.03 eV, and 70 formation energies by 0.05 (root mean squares; 2 and 4% of the gap). From each method's conduction edge, 136 levels lay on average 0.53 eV higher in r²SCAN than in the RPA with G₀W₀'s edge, and 0.38 higher in HSE06 (20 and 14% of G₀W₀'s gap). DD-PBE0's and HISS's differed from the RPA's by 2 and 4% of it (root mean squares), though their gaps are 19 and 23% wider. None of those was a one-electron level, or that of a hydroxyl's own search. The following tests are of the same methods in amorphous In–Ga–Zn oxides, and not in this film. At 34 sites r²SCAN's search was repeated with twice the effort and another seed. Of their 60 forms, 49 kept their energy within 0.05 eV. Seven came out lower, by up to 0.4 eV (about 30% of r²SCAN's gap), and four higher, by up to 0.75. Forms in five compositions were relaxed again in cells eight times as large, in r²SCAN at the lower cutoff and with no new search. Some bare vacancies then gave their electrons to the band, and fell by 0.4 to 1.5 eV (30% of r²SCAN's gap or more), so the small cell can hold forms that a film wouldn't. They were all three neutral ones whose filled level lay within 0.3 eV of the conduction edge, three of 13 from there to 0.7, and seven of nine at +1 within 0.6, but none of 13 deeper forms. With electrons kept at the defect, 39 levels moved by 0.05 eV (root mean square; 4% of that gap), and 81 formation energies by 0.06, but 20 others, in which more than five atoms move over 0.5 Å, by 0.18 (15%). Where the ionised vacancy barely stays at its site, how far it settles depends on the search. ", "lab_check": "Nothing that this method gives for defects in this film has been checked against measurements. Against six measured amorphous oxides with Sn or Mg, HSE06's gaps were on average 31% too narrow, and HISS's and DD-PBE0's 12 and 15% off (root mean squares). What follows is of the same method in oxides of In, Ga and Zn alone. We found no measured thermodynamic level or formation energy of this defect in an amorphous film, so those and their trends with composition are unchecked. In crystalline ZnO, each method makes the vacancy deep, with no stable +1 charge, as is observed. Its filled level's depth there was 32% (1.0 eV) less than its absorption peak's energy in HSE06, which misses our bar of 0.8 eV, and 9 to 11% less in DD-PBE0 and HISS. With no bar set, 53 neutral vacancies' filled levels in amorphous InGaZnO₄ were compared with the mean optical depths of states in two sorts of transistor, which were put down to vacancies only by comparison with DFT. On average HSE06's were 17 and 31% too shallow, DD-PBE0's 36 and 13% too deep, and HISS's within 15%. HSE06's gap of amorphous InGaZnO₄ is 21% under measured ones, and DD-PBE0's and HISS's are 8 to 9% over.", "cell": {"atoms": "In30 W10 Zn20 O95", "side_Å": 12.56, "film's_density_g/cm³": 6.67}, "site": "cell 5, site 118 (InZn3), an O that was chosen at random, apart from its cell's others", "that_O_in_the_perfect_film": {"its_metals_(and_how_many_O_each_has)": "Zn at 1.96 Å (4 O), Zn at 1.97 Å (5 O), Zn at 2.00 Å (4 O), In at 2.21 Å (6 O)", "Bader_charge_e": -1.28, "electron's_potential_energy_over_the_mean_at_O_eV": -0.08, "atoms_within_3.5_Å_xyz": "O 0.00 0.00 0.00; Zn -0.45 -1.90 -0.13; Zn 0.54 0.22 -1.88; Zn -1.53 0.32 1.26; In 1.30 1.30 1.24; O -0.50 1.78 2.17; O -1.78 0.86 -2.30; O -2.39 -1.87 0.42; O 2.23 -0.94 -2.01; O -1.03 -0.91 2.88; O 3.10 0.52 0.67; O 0.55 -3.10 1.00; O -0.52 -2.61 -1.95"}, "cell's_gap_eV": {"r²SCAN": 1.87, "HSE06": 2.98, "DD-PBE0": 3.73, "HISS": 3.85, "HSE06, relaxed": 3.05}, "calculated_static_permittivity_in_the_correction": 18.7, "charges": [{"charge": "+2", "starting_structures": "28, of which 6 went to another place or bonding", "has_settled_at_another_O_site": {"its_metals_(and_how_many_O_each_has)": "W at 1.77 Å (6 O), Zn at 2.44 Å (5 O), In at 2.46 Å (6 O)", "Bader_charge_e": -1.05, "electron's_potential_energy_over_the_mean_at_O_eV": -0.22}, "from_the_chosen_site_Å": 3.03, "film's_change": {"furthest_move": "O by 2.97 Å", "move_over_0.5_Å": "7 O, 1 Zn and 1 W", "bonds_broken": "1 In–O, 1 W–O and 2 Zn–O", "bonds_made": "3 In–O and 5 Zn–O"}, "atoms_within_3.5_Å_xyz": "O -1.11 1.78 -0.79; O 1.45 -1.41 -1.15; W 0.66 2.13 -0.74; O 2.13 1.12 -0.25; Zn 2.32 -0.68 0.48; In -0.28 -2.53 -1.02; O 1.68 -0.90 2.28; O 0.79 1.07 -2.67; O -2.76 0.12 1.15; O 0.72 3.08 0.74; O -1.35 -1.64 -2.58; Zn -0.75 -0.06 -3.34; O -2.03 -2.77 0.05; Zn 2.12 -0.37 -2.72", "formation_energy_eV": {"r²SCAN": 3.55, "HSE06": 3.73, "DD-PBE0": 4.42, "HISS": 4.66, "HSE06, relaxed": 3.75}, "of_which_the_images'_correction_in_r²SCAN_eV": 0.27, "a_lower_form_one_hop_away": {"hop": "the vacancy moves", "barrier_in_r²SCAN_eV": 1.33, "formation_energy_eV": {"r²SCAN": 3.39, "HSE06": 3.51, "DD-PBE0": 4.21, "HISS": 4.55, "HSE06, relaxed": 3.57}}, "formation_energy_at_the_chosen_site,_before_it_settles_eV": {"r²SCAN": 5.26, "HSE06": 5.52, "DD-PBE0": 6.23, "HISS": 6.58, "HSE06, relaxed": 5.52}}, {"charge": "+1", "starting_structures": "5", "trapped_electrons": {"of_the_highest_filled_level": "Zn with 4 O has 20% (and gains 0.29 e), In with 4 O has 11% (and gains 0.24 e), Zn with 3 O has 9% (and gains 0.14 e)", "closest_of_those_metals": "Zn–Zn at 2.81 Å, against 2.92 in the perfect film"}, "film's_change": {"furthest_move": "O by 1.58 Å", "move_over_0.5_Å": "6 O, 2 Zn, 1 W and 1 In", "bonds_broken": "7 In–O, 1 W–O and 2 Zn–O", "bonds_made": "2 In–O, 2 W–O and 4 Zn–O"}, "trapped_electrons'_Kohn–Sham_level_eV": {"r²SCAN": -0.83, "HSE06": -1.32, "DD-PBE0": -2.02, "HISS": -1.77, "HSE06, relaxed": -1.4}, "formation_energy_eV": {"r²SCAN": 4.95, "HSE06": 4.94, "DD-PBE0": 5.31, "HISS": 5.6, "HSE06, relaxed": 4.94}, "of_which_the_images'_correction_in_r²SCAN_eV": 0.06}, {"charge": "0", "starting_structures": "35", "trapped_electrons": {"of_the_highest_filled_level": "Zn with 3 O has 24% (and gains 0.69 e), Zn with 3 O has 11% (and gains 0.23 e), In with 4 O has 9% (and gains 0.32 e)", "closest_of_those_metals": "Zn–Zn at 2.54 Å, against 2.92 in the perfect film"}, "film's_change": {"furthest_move": "O by 1.52 Å", "move_over_0.5_Å": "9 O, 2 Zn, 3 In and 1 W", "bonds_broken": "8 In–O, 1 W–O and 3 Zn–O", "bonds_made": "5 In–O, 2 W–O and 3 Zn–O"}, "atoms_within_3.5_Å_xyz": "In 1.06 0.61 0.98; Zn -0.50 -1.56 -0.19; Zn 0.15 0.34 -1.74; O 0.89 -1.61 1.15; O -0.22 2.10 1.67; Zn -1.93 1.59 1.35; O -2.36 -1.86 0.37; O -1.85 0.87 -2.43; O 3.09 0.53 0.63; O -0.48 -2.73 -1.81; O -1.03 -0.70 3.10", "trapped_electrons'_Kohn–Sham_level_eV": {"r²SCAN": -1.42, "HSE06": -2.03, "DD-PBE0": -2.75, "HISS": -2.54, "HSE06, relaxed": -2.05}, "formation_energy_eV": {"r²SCAN": 3.96, "HSE06": 3.63, "DD-PBE0": 3.66, "HISS": 3.89, "HSE06, relaxed": 3.6}, "a_lower_form_one_hop_away": {"hop": "the vacancy moves", "barrier_in_r²SCAN_eV": 1.14, "formation_energy_eV": {"r²SCAN": 3.02, "HSE06": 2.84, "DD-PBE0": 2.86, "HISS": 3.35, "HSE06, relaxed": 2.81}}}], "level_(+2/0)_from_the_conduction_edge_eV": {"r²SCAN": 0.2, "HSE06": -0.05, "DD-PBE0": -0.38, "HISS": -0.38, "HSE06, relaxed": -0.08}, "that_level_with_the_lower_forms_one_hop_away_eV": {"r²SCAN": -0.18, "HSE06": -0.34, "DD-PBE0": -0.67, "HISS": -0.6, "HSE06, relaxed": -0.38}, "stable_charge_at_the_conduction_edge,_before_any_hop": {"r²SCAN": "+2", "HSE06": "0", "DD-PBE0": "0", "HISS": "0", "HSE06, relaxed": "0"}, "those_methods_agree_on_it": false, "levels_with_every_charge_at_the_chosen_site_eV": {"(+2/0)": {"r²SCAN": -0.65, "HSE06": -0.94, "DD-PBE0": -1.29, "HISS": -1.34, "HSE06, relaxed": -0.96}, "(+2/+1)": {"r²SCAN": -0.31, "HSE06": -0.59, "DD-PBE0": -0.92, "HISS": -0.98, "HSE06, relaxed": -0.58}, "(+1/0)": {"r²SCAN": -0.99, "HSE06": -1.3, "DD-PBE0": -1.65, "HISS": -1.71, "HSE06, relaxed": -1.35}}, "correlation_energy_U_there,_the_second_electron's_level_less_the_first's_eV": {"r²SCAN": -0.68, "HSE06": -0.71, "DD-PBE0": -0.73, "HISS": -0.72, "HSE06, relaxed": -0.77}, "notes": ["At charge 0, the film doesn't go back once the defect is undone, but in r²SCAN stays 0.15 eV over where it began.", "In r²SCAN, the other charge is the stable one after that hop."], "note_on_the_runs": "A run of rough relaxations has up to four, with the time of all and the steps of the longest.", "run_times": ["rough r²SCAN relaxations of a search, in our DFT code, 45 runs (154 to 155 atoms): 52 to 1,634 s each on 4 vCPUs (AMD EPYC, Intel Xeon).", "relaxations with a learned potential, and not DFT, 2 runs (154 atoms): 6 s each on one shared H100.", "r²SCAN relaxation and single point, in our DFT code, 7 runs (154 to 155 atoms): 219 to 1,185 s each on 8 vCPUs (AMD EPYC, Intel Xeon).", "single points in HSE06, DD-PBE0, HISS, with the search for lower states, in our DFT code, 5 runs (154 to 155 atoms): 41 to 121 s each on one H100.", "HSE06 relaxation and single point, in our DFT code, 5 runs (154 to 155 atoms): 22 to 63 s each on one H100.", "the molecule O₂ in each method, in our DFT code (2 atoms): 59 s on one H200.", "r²SCAN force constants by finite differences, in our DFT code (155 atoms): 184 s on 8 vCPUs (AMD EPYC).", "single points in r²SCAN, HSE06, DD-PBE0, HISS, with the search for lower states, in our DFT code (155 atoms): 114 s on one H100.", "single points in HSE06, with the search for lower states, in our DFT code (155 atoms): 40 s on one H100."]}